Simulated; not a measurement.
{"formula": "Y6Bi3SbSe2", "space_group": "C2/m", "property": "Bader charges", "method": {"name": "r²SCAN+rVV10, with Bader's analysis of the density", "program": "our DFT code", "known_error": "In our tests on over 100 crystals, our DFT code's and VASP's mean charges of an element differed by 0.01 e in the median, and by about 0.3 e at most, in perchlorates, where our DFT code's match a calculation with all the electrons."}, "notes": ["A Bader charge is not an oxidation state: in a salt it's usually smaller, and in an alloy it also counts how the atoms share the space.", "Our own script averages the atoms' charges, and gives any maximum of the density on a bond between two like atoms of a non-metal or metalloid to those atoms.", "Electrons between the atoms, as in an electride, count as an atom's unless the density has a maximum there.", "The values leave out spin–orbit coupling."], "structure": {"cell": {"a": 7.47, "b": 12.929, "c": 7.469, "beta": 109.49}, "sites": [["Y", "4i", 0.2397, 0, 0.7359], ["Y", "8j", 0.2492, 0.3307, 0.74], ["Bi", "2a", 0, 0, 0], ["Bi", "4g", 0, 0.3359, 0], ["Sb", "2d", 0, 0.5, 0.5], ["Se", "4h", 0, 0.1669, 0.5]], "relaxed_in": "r²SCAN+rVV10", "starting_structure": "a calculated one from the Alexandria database"}, "values": {"mean_charges_e": {"Y": 1.71, "Bi": -1.74, "Sb": -1.88, "Se": -1.58}, "mean_basin_volumes_Å3": {"Y": 16.9, "Bi": 42.6, "Sb": 41.7, "Se": 34.4}}, "ground_state": {"method": "r²SCAN+rVV10", "program": "our DFT code", "energy_above_hull_meV_per_atom": 15, "magnetic_order": "none"}, "run_times": {"this_property": ["Our DFT code, r²SCAN+rVV10 single point with Bader charges (12 atoms, 256 k-points): 26 s on 16 vCPUs (AMD EPYC)."]}}